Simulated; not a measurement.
{"series": "dissociative adsorption, as the crystal changes (reaction: SnH₄(g) → SnH₃* + H*; face: (111)-2×2 with adatoms; cover of the other sites: none; site: an adatom and the nearest rest atom)", "what_changes": "the crystal", "about": "These values are gathered from the members' own records, and the series may have further members that aren't given here. A pair of members is compared in the methods that have both. The methods disagree on it if two put it in opposite orders, each by more than any stated margin, and it's otherwise too close to tell if one is within that margin. Signs are counted likewise. A percentage is null where the mean size is within the margin. Agreement between methods doesn't show that they're right.", "quantities": [{"quantity": "the barrier from the lowest earlier minimum on the surface to the saddle, in eV", "methods_and_checks": ["Plane-wave PAW DFT on slabs in the DFT code, with no zero-point terms. A learned potential proposed the structures, r²SCAN+rVV10 converged them, and any other method is a single point on those. This sort of step missed our check against measurements. Against 3 measured activation energies of hydrides' and HCl's sticking on Si(001) and Ge(001), with zero-point terms added and the lowest of our mechanisms for each, r²SCAN+rVV10 was off by 0.33 eV on average (98% of their mean size), and too low in each. On the same structures the error was 0.26 eV (77%) in HSE06-D3(BJ), 0.21 eV (62%) in rev-vdW-DF2, 0.19 eV (57%) in RPBE. An apparent activation energy of sticking is only a rough measure of the saddle's energy from the gas. RPBE has no dispersion term, so can put a state that dispersion binds, as it does a large adsorbed molecule, far too high. The methods' agreement is therefore also counted without it."], "members": [{"member": "Ge, at an adatom and the nearest rest atom (bare Ge and bare Ge)", "note": "Its own record lists a doubt.", "r²SCAN+rVV10": 0.44, "HSE06-D3(BJ)": 0.49, "rev-vdW-DF2": 0.53, "RPBE": 0.59}, {"member": "Si, at an adatom and the nearest rest atom (bare Si and bare Si)", "note": "Its own record lists a doubt. Its reaction energy is for the product in which SnH₃ goes to the Si rest atom and H to the Si adatom, and its other values are for a path on which SnH₃ goes to the Si adatom and H to the Si rest atom.", "r²SCAN+rVV10": 0.11, "HSE06-D3(BJ)": 0.1, "rev-vdW-DF2": 0.13, "RPBE": 0.08}], "agreement": {"margin": 0.03, "all methods but RPBE": {"on_each_member's_sign": {"agree": 2, "disagree": 0}, "on_each_pair's_order": {"agree": 1, "disagree": 0}}, "all methods": {"on_each_member's_sign": {"agree": 2, "disagree": 0}, "on_each_pair's_order": {"agree": 1, "disagree": 0}}, "HSE06-D3(BJ) against r²SCAN+rVV10": {"on_each_member's_sign": {"agree": 2, "disagree": 0}, "on_each_pair's_order": {"agree": 1, "disagree": 0}, "mean_difference": 0.02, "mean_absolute_difference_as_percent_of_the_mean_size": 10.9, "mean_absolute_difference_in_changes_between_members_as_percent_of_their_mean_size": 18.2}, "rev-vdW-DF2 against r²SCAN+rVV10": {"on_each_member's_sign": {"agree": 2, "disagree": 0}, "on_each_pair's_order": {"agree": 1, "disagree": 0}, "mean_difference": 0.055, "mean_absolute_difference_as_percent_of_the_mean_size": 20.0, "mean_absolute_difference_in_changes_between_members_as_percent_of_their_mean_size": 21.2}, "RPBE against r²SCAN+rVV10": {"on_each_member's_sign": {"agree": 2, "disagree": 0}, "on_each_pair's_order": {"agree": 1, "disagree": 0}, "mean_difference": 0.06, "mean_absolute_difference_as_percent_of_the_mean_size": 32.7, "mean_absolute_difference_in_changes_between_members_as_percent_of_their_mean_size": 54.5}}}, {"quantity": "the largest rise on the whole way from the reactants to the products, any desorption included, in eV", "methods_and_checks": ["Plane-wave PAW DFT on slabs in the DFT code, with no zero-point terms. A learned potential proposed the structures, r²SCAN+rVV10 converged them, and any other method is a single point on those. This sort of step missed our check against measurements. Against 3 measured activation energies of hydrides' and HCl's sticking on Si(001) and Ge(001), with zero-point terms added and the lowest of our mechanisms for each, r²SCAN+rVV10 was off by 0.33 eV on average (98% of their mean size), and too low in each. On the same structures the error was 0.26 eV (77%) in HSE06-D3(BJ), 0.21 eV (62%) in rev-vdW-DF2, 0.19 eV (57%) in RPBE. An apparent activation energy of sticking is only a rough measure of the saddle's energy from the gas. RPBE has no dispersion term, so can put a state that dispersion binds, as it does a large adsorbed molecule, far too high. The methods' agreement is therefore also counted without it."], "members": [{"member": "Ge, at an adatom and the nearest rest atom (bare Ge and bare Ge)", "note": "Its own record lists a doubt.", "r²SCAN+rVV10": 0.44, "HSE06-D3(BJ)": 0.49, "rev-vdW-DF2": 0.53, "RPBE": 0.75}, {"member": "Si, at an adatom and the nearest rest atom (bare Si and bare Si)", "note": "Its own record lists a doubt. Its reaction energy is for the product in which SnH₃ goes to the Si rest atom and H to the Si adatom, and its other values are for a path on which SnH₃ goes to the Si adatom and H to the Si rest atom.", "r²SCAN+rVV10": 0.11, "HSE06-D3(BJ)": 0.1, "rev-vdW-DF2": 0.13, "RPBE": 0.18}], "agreement": {"margin": 0.03, "all methods but RPBE": {"on_each_member's_sign": {"agree": 2, "disagree": 0}, "on_each_pair's_order": {"agree": 1, "disagree": 0}}, "all methods": {"on_each_member's_sign": {"agree": 2, "disagree": 0}, "on_each_pair's_order": {"agree": 1, "disagree": 0}}, "HSE06-D3(BJ) against r²SCAN+rVV10": {"on_each_member's_sign": {"agree": 2, "disagree": 0}, "on_each_pair's_order": {"agree": 1, "disagree": 0}, "mean_difference": 0.02, "mean_absolute_difference_as_percent_of_the_mean_size": 10.9, "mean_absolute_difference_in_changes_between_members_as_percent_of_their_mean_size": 18.2}, "rev-vdW-DF2 against r²SCAN+rVV10": {"on_each_member's_sign": {"agree": 2, "disagree": 0}, "on_each_pair's_order": {"agree": 1, "disagree": 0}, "mean_difference": 0.055, "mean_absolute_difference_as_percent_of_the_mean_size": 20.0, "mean_absolute_difference_in_changes_between_members_as_percent_of_their_mean_size": 21.2}, "RPBE against r²SCAN+rVV10": {"on_each_member's_sign": {"agree": 2, "disagree": 0}, "on_each_pair's_order": {"agree": 1, "disagree": 0}, "mean_difference": 0.19, "mean_absolute_difference_as_percent_of_the_mean_size": 69.1, "mean_absolute_difference_in_changes_between_members_as_percent_of_their_mean_size": 72.7}}}, {"quantity": "the saddle's energy from the gas, in eV", "methods_and_checks": ["Plane-wave PAW DFT on slabs in the DFT code, with no zero-point terms. A learned potential proposed the structures, r²SCAN+rVV10 converged them, and any other method is a single point on those. This sort of step missed our check against measurements. Against 3 measured activation energies of hydrides' and HCl's sticking on Si(001) and Ge(001), with zero-point terms added and the lowest of our mechanisms for each, r²SCAN+rVV10 was off by 0.33 eV on average (98% of their mean size), and too low in each. On the same structures the error was 0.26 eV (77%) in HSE06-D3(BJ), 0.21 eV (62%) in rev-vdW-DF2, 0.19 eV (57%) in RPBE. An apparent activation energy of sticking is only a rough measure of the saddle's energy from the gas. RPBE has no dispersion term, so can put a state that dispersion binds, as it does a large adsorbed molecule, far too high. The methods' agreement is therefore also counted without it."], "members": [{"member": "Ge, at an adatom and the nearest rest atom (bare Ge and bare Ge)", "note": "Its own record lists a doubt.", "r²SCAN+rVV10": 0.13, "HSE06-D3(BJ)": 0.03, "rev-vdW-DF2": 0.25, "RPBE": 0.75}, {"member": "Si, at an adatom and the nearest rest atom (bare Si and bare Si)", "note": "Its own record lists a doubt. Its reaction energy is for the product in which SnH₃ goes to the Si rest atom and H to the Si adatom, and its other values are for a path on which SnH₃ goes to the Si adatom and H to the Si rest atom.", "r²SCAN+rVV10": -0.17, "HSE06-D3(BJ)": -0.33, "rev-vdW-DF2": -0.15, "RPBE": 0.18}], "agreement": {"margin": 0.03, "all methods but RPBE": {"on_each_member's_sign": {"agree": 1, "disagree": 0, "too_close_to_tell": 1}, "on_each_pair's_order": {"agree": 1, "disagree": 0}}, "all methods": {"on_each_member's_sign": {"agree": 0, "disagree": 1, "too_close_to_tell": 1}, "on_each_pair's_order": {"agree": 1, "disagree": 0}}, "HSE06-D3(BJ) against r²SCAN+rVV10": {"on_each_member's_sign": {"agree": 1, "disagree": 0, "too_close_to_tell": 1}, "on_each_pair's_order": {"agree": 1, "disagree": 0}, "mean_difference": -0.13, "mean_absolute_difference_as_percent_of_the_mean_size": 86.7, "mean_absolute_difference_in_changes_between_members_as_percent_of_their_mean_size": 20.0}, "rev-vdW-DF2 against r²SCAN+rVV10": {"on_each_member's_sign": {"agree": 2, "disagree": 0}, "on_each_pair's_order": {"agree": 1, "disagree": 0}, "mean_difference": 0.07, "mean_absolute_difference_as_percent_of_the_mean_size": 46.7, "mean_absolute_difference_in_changes_between_members_as_percent_of_their_mean_size": 33.3}, "RPBE against r²SCAN+rVV10": {"on_each_member's_sign": {"agree": 1, "disagree": 1}, "on_each_pair's_order": {"agree": 1, "disagree": 0}, "mean_difference": 0.485, "mean_absolute_difference_as_percent_of_the_mean_size": 323.3, "mean_absolute_difference_in_changes_between_members_as_percent_of_their_mean_size": 90.0}}}, {"quantity": "the adsorption energy, in eV", "methods_and_checks": ["Plane-wave PAW DFT on slabs in the DFT code, with no zero-point terms. A learned potential proposed the structures, r²SCAN+rVV10 converged them, and any other method is a single point on those. This sort of step missed our check against measurements. Against 3 measured activation energies of hydrides' and HCl's sticking on Si(001) and Ge(001), with zero-point terms added and the lowest of our mechanisms for each, r²SCAN+rVV10 was off by 0.33 eV on average (98% of their mean size), and too low in each. On the same structures the error was 0.26 eV (77%) in HSE06-D3(BJ), 0.21 eV (62%) in rev-vdW-DF2, 0.19 eV (57%) in RPBE. An apparent activation energy of sticking is only a rough measure of the saddle's energy from the gas. RPBE has no dispersion term, so can put a state that dispersion binds, as it does a large adsorbed molecule, far too high. The methods' agreement is therefore also counted without it."], "members": [{"member": "Ge, at an adatom and the nearest rest atom (bare Ge and bare Ge)", "note": "Its own record lists a doubt.", "r²SCAN+rVV10": -0.31, "HSE06-D3(BJ)": -0.46, "rev-vdW-DF2": -0.28, "RPBE": 0.16}, {"member": "Si, at an adatom and the nearest rest atom (bare Si and bare Si)", "note": "Its own record lists a doubt. Its reaction energy is for the product in which SnH₃ goes to the Si rest atom and H to the Si adatom, and its other values are for a path on which SnH₃ goes to the Si adatom and H to the Si rest atom.", "r²SCAN+rVV10": -0.28, "HSE06-D3(BJ)": -0.43, "rev-vdW-DF2": -0.29, "RPBE": 0.1}], "agreement": {"margin": 0.03, "all methods but RPBE": {"on_each_member's_sign": {"agree": 2, "disagree": 0}, "on_each_pair's_order": {"agree": 0, "disagree": 0, "too_close_to_tell": 1}}, "all methods": {"on_each_member's_sign": {"agree": 0, "disagree": 2}, "on_each_pair's_order": {"agree": 0, "disagree": 0, "too_close_to_tell": 1}}, "HSE06-D3(BJ) against r²SCAN+rVV10": {"on_each_member's_sign": {"agree": 2, "disagree": 0}, "on_each_pair's_order": {"agree": 0, "disagree": 0, "too_close_to_tell": 1}, "mean_difference": -0.15, "mean_absolute_difference_as_percent_of_the_mean_size": 50.8, "mean_absolute_difference_in_changes_between_members_as_percent_of_their_mean_size": null}, "rev-vdW-DF2 against r²SCAN+rVV10": {"on_each_member's_sign": {"agree": 2, "disagree": 0}, "on_each_pair's_order": {"agree": 0, "disagree": 0, "too_close_to_tell": 1}, "mean_difference": 0.01, "mean_absolute_difference_as_percent_of_the_mean_size": 6.8, "mean_absolute_difference_in_changes_between_members_as_percent_of_their_mean_size": null}, "RPBE against r²SCAN+rVV10": {"on_each_member's_sign": {"agree": 0, "disagree": 2}, "on_each_pair's_order": {"agree": 0, "disagree": 0, "too_close_to_tell": 1}, "mean_difference": 0.425, "mean_absolute_difference_as_percent_of_the_mean_size": 144.1, "mean_absolute_difference_in_changes_between_members_as_percent_of_their_mean_size": null}}}, {"quantity": "the reaction energy, in eV", "methods_and_checks": ["Plane-wave PAW DFT on slabs in the DFT code, with no zero-point terms. A learned potential proposed the structures, r²SCAN+rVV10 converged them, and any other method is a single point on those. This sort of step missed our check against measurements. Against 3 measured activation energies of hydrides' and HCl's sticking on Si(001) and Ge(001), with zero-point terms added and the lowest of our mechanisms for each, r²SCAN+rVV10 was off by 0.33 eV on average (98% of their mean size), and too low in each. On the same structures the error was 0.26 eV (77%) in HSE06-D3(BJ), 0.21 eV (62%) in rev-vdW-DF2, 0.19 eV (57%) in RPBE. An apparent activation energy of sticking is only a rough measure of the saddle's energy from the gas. RPBE has no dispersion term, so can put a state that dispersion binds, as it does a large adsorbed molecule, far too high. The methods' agreement is therefore also counted without it."], "members": [{"member": "Ge, at an adatom and the nearest rest atom (bare Ge and bare Ge)", "note": "Its own record lists a doubt.", "r²SCAN+rVV10": -1.3, "HSE06-D3(BJ)": -1.52, "rev-vdW-DF2": -0.94, "RPBE": -0.56}, {"member": "Si, at an adatom and the nearest rest atom (bare Si and bare Si)", "note": "Its own record lists a doubt. Its reaction energy is for the product in which SnH₃ goes to the Si rest atom and H to the Si adatom, and its other values are for a path on which SnH₃ goes to the Si adatom and H to the Si rest atom.", "r²SCAN+rVV10": -2.26, "HSE06-D3(BJ)": -2.5, "rev-vdW-DF2": -2.03, "RPBE": -1.62}], "agreement": {"margin": 0.03, "all methods but RPBE": {"on_each_member's_sign": {"agree": 2, "disagree": 0}, "on_each_pair's_order": {"agree": 1, "disagree": 0}}, "all methods": {"on_each_member's_sign": {"agree": 2, "disagree": 0}, "on_each_pair's_order": {"agree": 1, "disagree": 0}}, "HSE06-D3(BJ) against r²SCAN+rVV10": {"on_each_member's_sign": {"agree": 2, "disagree": 0}, "on_each_pair's_order": {"agree": 1, "disagree": 0}, "mean_difference": -0.23, "mean_absolute_difference_as_percent_of_the_mean_size": 12.9, "mean_absolute_difference_in_changes_between_members_as_percent_of_their_mean_size": 2.1}, "rev-vdW-DF2 against r²SCAN+rVV10": {"on_each_member's_sign": {"agree": 2, "disagree": 0}, "on_each_pair's_order": {"agree": 1, "disagree": 0}, "mean_difference": 0.295, "mean_absolute_difference_as_percent_of_the_mean_size": 16.6, "mean_absolute_difference_in_changes_between_members_as_percent_of_their_mean_size": 13.5}, "RPBE against r²SCAN+rVV10": {"on_each_member's_sign": {"agree": 2, "disagree": 0}, "on_each_pair's_order": {"agree": 1, "disagree": 0}, "mean_difference": 0.69, "mean_absolute_difference_as_percent_of_the_mean_size": 38.8, "mean_absolute_difference_in_changes_between_members_as_percent_of_their_mean_size": 10.4}}}]}